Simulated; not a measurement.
{"defect": "interstitial H", "place": "7.9 Å into the Si from interface 2, the lower (001) face of Si under HfO₂", "stack": "HfO₂ on Si(001)", "series": ["interstitial H in a stack of HfO₂ on Si(001), by its depth at interface 2, the lower (001) face of Si under HfO₂"], "model": "The clean cell has 237 atoms and is 10.9 × 10.9 Å in the plane. It repeats 17 Å of Si and 14 Å of amorphous HfO₂, with no vacuum. The cell is a periodic stack of 17 Å of Si(001), at its own r²SCAN lattice in the plane, and 14 Å of amorphous HfO₂, of about 10.0 g/cm³. The channel's two faces have 24 Si–O and 4 Si–H bonds, and 2 Si–Si between their own atoms. The film has just enough oxygen to close every shell. The learned potentials NEP89 and PET-MAD melted the film and cooled it over about 160 ps, with restraints that kept the faces' chosen bonds, the layers and a small dipole, and kept it from crystallising. It was chosen from several such quenches for a clean gap and a weak field in the channel, in r²SCAN. r²SCAN made and undid 24 defects in it, to let it settle, and relaxed its atoms and its period. A real interface has many local structures, and this is only one model.", "method": "Plane-wave PAW DFT in our DFT code, with waves that fade out about a cutoff of 510 eV and end at 561, the one k-point (¼, ¼, ¼) and 0.01 eV of Gaussian smearing. The meta-GGA r²SCAN and the screened hybrid HSE06 each relaxed all the atoms, at a fixed lattice. The learned potential PET-MAD, which knows no charge, relaxed 64 starts near this site and proposed 30 forms. Rough neutral single points, and then the relaxed states' orbitals, suggested which charges could be stable with the Fermi level between about -0.2 and 1.4 eV on HSE06's scale below. No charge past ±4 was tried, nor past ±2 in a cell that differs from the clean one only by an O atom or an added H. r²SCAN relaxed the likeliest forms, and some that were built by rule, with the charge +1, 0 or −1. In each charge that it held, it also relaxed any new form among the lowest two that another learned potential found from those forms and 32 or more distortions. That search had two rounds, whose starts and forms are counted together, repeats included. The second had more and other distortions, and handed up to twice as many forms to r²SCAN. HSE06 relaxed the lowest of them and further starts, with the charge +1, 0 or −1. Each charge's lowest state was then solved again, in every functional, with a free spin and a search for lower electronic states. A charge counts only if it stays at the defect. Its periodic images are removed by this study's own solution of Komsa and Pasquarello's model, with a Gaussian charge and a fitted dipole between layers of calculated permittivity, lined up at the far atoms. As a check, HSE06 relaxed each state again in a cell of twice the area, without that search. A layer's band edges are calculated apart, in the same functional on a k-mesh, and lined up by the potential at its inner atoms. They are the bulk material's, and lack a thin layer's confinement, though a monolayer's are those of the lone sheet. A crystal's have r²SCAN's shift from spin–orbit coupling, which nothing else has, and a glass's lie in the tails of its bands. No energy has vibrations or temperature.", "known_errors": "Against 10 measured levels of dangling bonds at Si and SiC under SiO₂, HSE06 was 0.58 eV off on average (28% of the gap). That failed our check, as it did no better between like cases than predicting no change. On Si its +1/0 levels were on average 0.31 eV too low (28%), and its 0/−1 levels 0.13 eV too high (12%). On SiC those of a C adatom over a second-layer C, which may not be the measured centre, were 2.01 eV too high (62%). Against 46 measured levels of main-group defects in bulk crystals, placed in the middle of such stacks' channels, HSE06 gave a value for 43, and was 0.13 eV off on average (7% of the gap). That missed our marks, but beat predicting no change between like cases. Against 24 measured levels of transition metals placed likewise, HSE06 was 0.18 eV off on average (13% of the gap). That passed our check. Against 9 measured levels in insulators, which are less surely assigned, HSE06 gave a value for 7, and was 0.54 eV off on average (8% of the insulator's calculated gap), mostly too low. That missed our marks, but beat predicting no change between like cases. Against 36 measured valence offsets at insulators, HSE06 was 0.73 eV off on average (36% of their size), mostly too low. That missed our marks, but beat predicting no change between like cases. HSE06's isotropic hyperfine couplings were a median of 22% from 9 measured ones. That missed our marks, but beat predicting no change between like cases. This stack's HSE06 barrier for holes from Si into amorphous HfO₂, as a mean over its interfaces, is 0.20 eV (8%) under the median of 6 laboratories' measurements, which span 0.6 eV. This stack's HSE06 barrier for electrons from the valence edge of Si into amorphous HfO₂, as a mean over its interfaces, is 0.07 eV (2%) under one laboratory's measurement. A 4×4 k-mesh moved r²SCAN's formation energies of seven defects by up to 0.03 eV (about 1%) in a stack on Si that is 12 Å wide, and a Si vacancy's by 0.18 eV (about 5%) in one of 11 Å. The search for forms had one round unless the method says two, and it can miss a lower one, above all in a glass. After one round, a harder search put some charge over 0.1 eV lower in r²SCAN in 18 of 70 random defects, by 0.55 eV on average (19% of those formation energies) and up to 1.3. After two, a third round did so in 8 of 50 others, by 0.47 eV on average (23% of those formation energies) and up to 1.0. A state with fewer than two unpaired electrons had our DFT code's light search for lower electronic states, and its standard one lowered none of 180 such states. In 139 defects, VASP's r²SCAN levels on the same structures differed by 0.02 eV on average (0.8% of the first layer's HSE06 gap).", "notes": ["In charge −1 it lies 5.8 Å into the Si from interface 2, the lower (001) face of Si under HfO₂."], "conventions": "Edges, levels and orbitals count from each functional's own valence edge of Si, where that layer comes nearest to the defect. A formation energy has the Fermi level there, and exchanges atoms with H₂ molecules. Atoms keep their numbers in the clean stack. The near atoms' places count from the defect's centre, with z across the layers. Each is at its periodic image nearest that, so a bond may cross the cell's edge. An IAO charge is an atom's charge in our DFT code's intrinsic atomic orbitals. A distortion includes any shift of whole layers against each other, which so small a cell can exaggerate.", "band_edges_eV": {"HSE06": {"Si": {"valence": 0.0, "conduction": 1.13}, "amorphous HfO₂": {"valence": -2.78, "conduction": 2.78}}, "HISS": {"Si": {"valence": 0.0, "conduction": 1.41}, "amorphous HfO₂": {"valence": -3.13, "conduction": 3.23}}, "TASK": {"Si": {"valence": 0.0, "conduction": 1.0}, "amorphous HfO₂": {"valence": -2.51, "conduction": 2.81}}, "r²SCAN": {"Si": {"valence": 0.0, "conduction": 0.76}, "amorphous HfO₂": {"valence": -2.26, "conduction": 2.19}}, "G₀W₀ from HSE06, in the bulk crystal, on HSE06's scale, with no like correction to the defect's levels": {"known_error": "G₀W₀'s edges aren't shown to be better than the hybrids'. It has no vertex terms or vibrations, its gap of Si is 1.41 eV, or 26% over the 1.12 measured at room temperature, and a start from r²SCAN made seven crystals' gaps 6 to 15% narrower.", "Si": {"valence": -0.55, "conduction": 0.86}}}, "lowest held charges as the Fermi level rises through the gap of Si": {"HSE06": ["+1", "−1"], "HISS": ["+1", "−1"], "TASK": ["+1", "0", "−1"], "r²SCAN": ["+1", "0", "−1"]}, "charge_transition_levels": [{"charges": "+1/0", "eV": {"HSE06": 0.86, "HISS": 1.14, "TASK": 0.64, "r²SCAN": 0.54}, "against Si": {"in the gap": ["HSE06", "HISS", "TASK", "r²SCAN"]}, "in_HSE06": {"both_charges_can_be_the_lowest": false, "mass_weighted_distortion_angstrom_root_u": 3.4, "that without the shift of the whole Si against the rest": 2.8, "from the edges of Si, eV": {"over_valence": 0.86, "under_conduction": 0.27}, "from the edges of amorphous HfO₂, eV": {"over_valence": 3.63, "under_conduction": 1.92}, "at the fixed atoms of charge +1": {"vertical_level_eV": 0.98}, "at the fixed atoms of charge 0": {"vertical_level_eV": 0.75, "relaxation_energy_eV": 0.11}, "eV in a cell of twice the area": 0.95}}, {"charges": "+1/−1", "eV": {"HSE06": 0.79, "HISS": 1.09, "TASK": 0.65, "r²SCAN": 0.57}, "against Si": {"in the gap": ["HSE06", "HISS", "TASK", "r²SCAN"]}, "in_HSE06": {"both_charges_can_be_the_lowest": true, "that without the shift of the whole Si against the rest": 6.2, "note": "The two charges differ in their bonds, so the distortion and any relaxation energy include that rebonding, which may have a barrier.", "from the edges of Si, eV": {"over_valence": 0.79, "under_conduction": 0.34}, "from the edges of amorphous HfO₂, eV": {"over_valence": 3.57, "under_conduction": 1.99}, "eV in a cell of twice the area": 0.81}}, {"charges": "0/−1", "eV": {"HSE06": 0.73, "HISS": 1.05, "TASK": 0.65, "r²SCAN": 0.59}, "against Si": {"in the gap": ["HSE06", "HISS", "TASK", "r²SCAN"]}, "in_HSE06": {"both_charges_can_be_the_lowest": false, "mass_weighted_distortion_angstrom_root_u": 5.6, "note": "The two charges differ in their bonds, so the distortion and any relaxation energy include that rebonding, which may have a barrier.", "from the edges of Si, eV": {"over_valence": 0.73, "under_conduction": 0.4}, "from the edges of amorphous HfO₂, eV": {"over_valence": 3.5, "under_conduction": 2.05}, "at the fixed atoms of charge −1": {"vertical_level_eV": 0.33, "relaxation_energy_eV": 0.39}, "eV in a cell of twice the area": 0.66}}], "U = E(q+1) + E(q−1) − 2E(q), in eV, by q": {"0": {"HISS": -0.09, "TASK": 0.01, "r²SCAN": 0.04}}, "charge_states": [{"charge": "+1", "formation_energy_eV": {"HSE06": 0.85, "HISS": 0.65, "r²SCAN": 1.05}, "in_HSE06": {"net_spin_moment_mu_B": 0, "atoms": [{"atom": "H238", "bonds_angstrom": {"Si51": 1.59, "Si43": 1.594}, "bond_angles_degrees": [160.0]}, {"atom": "Si43", "bonds_angstrom": {"H238": 1.594, "Si52": 2.338, "Si35": 2.342, "Si36": 2.343}, "bond_angles_degrees": [92.4, 104.0, 106.1, 115.4, 115.7, 118.2], "iao_charge": 0.23, "iao_charge_in_the_clean_stack": 0.0}, {"atom": "Si51", "bonds_angstrom": {"H238": 1.59, "Si48": 2.333, "Si59": 2.337, "Si64": 2.345}, "bond_angles_degrees": [96.0, 97.5, 109.4, 114.9, 116.4, 118.0], "iao_charge": 0.23, "iao_charge_in_the_clean_stack": 0.0}], "new_bonds_angstrom": {"Si43–H238": 1.59, "Si51–H238": 1.59}, "broken_bonds_angstrom": {"Si43–Si51": 3.14}, "largest_move_of_a_host_atom_angstrom": {"within 5 Å": 0.39, "beyond": 0.24}, "localised_orbitals": [{"eV": 0.91, "spin": "both", "filling": 0.0, "share_on_the_near_atoms": 0.52, "largest_shares": {"Si51": 0.12, "H238": 0.07, "Si42": 0.02}}], "included_correction_for_periodic_images_eV": 0.05, "near_atoms_angstrom": {"H238": [-0.15, -0.08, -0.07], "Si51": [-0.84, 0.94, 0.94], "Si43": [0.99, -0.84, -0.88], "Si35": [-0.57, -2.08, -2.11], "Si64": [-2.05, -0.67, 2.13], "Si48": [-2.03, 2.17, -0.65], "Si52": [2.16, -2.03, 0.76], "Si59": [0.81, 2.15, 2.07], "Si36": [2.14, 0.8, -2.09], "Si32": [-1.92, -0.59, -3.3], "Si56": [-3.32, -1.98, 0.65], "Si46": [-1.95, -3.36, -0.68], "Si40": [-3.33, 0.75, -2.0], "Si57": [0.72, -3.36, 2.08], "Si67": [-0.62, -1.99, 3.46], "Si33": [-0.6, 3.45, -2.02], "Si68": [2.12, 0.74, 3.42]}}, "change of HSE06's formation energy in a cell of twice the area, eV": 0.0, "higher_forms_without_the_electronic_search": {"r²SCAN": [{"eV_higher": 0.03, "net_spin_moment_mu_B": 0, "new_bonds_angstrom": {"Si47–H238": 1.59, "Si56–H238": 1.59}, "broken_bonds_angstrom": {"Si47–Si56": 3.11}}]}}, {"charge": "0", "formation_energy_eV": {"HSE06": 1.7, "HISS": 1.79, "r²SCAN": 1.6}, "in_HSE06": {"net_spin_moment_mu_B": 1, "atoms": [{"atom": "H238", "bonds_angstrom": {"Si43": 1.626, "Si51": 1.627}, "bond_angles_degrees": [174.7], "iao_charge": -0.11}, {"atom": "Si43", "bonds_angstrom": {"H238": 1.626, "Si52": 2.31, "Si35": 2.324, "Si36": 2.332}, "bond_angles_degrees": [98.4, 101.1, 101.2, 115.4, 116.6, 118.7], "iao_charge": 0.07, "iao_charge_in_the_clean_stack": 0.0}, {"atom": "Si51", "bonds_angstrom": {"H238": 1.627, "Si48": 2.305, "Si59": 2.325, "Si64": 2.327}, "bond_angles_degrees": [98.7, 100.2, 101.5, 115.8, 117.1, 118.0], "iao_charge": 0.07, "iao_charge_in_the_clean_stack": 0.0}], "new_bonds_angstrom": {"Si43–H238": 1.63, "Si51–H238": 1.63}, "broken_bonds_angstrom": {"Si43–Si51": 3.25}, "largest_move_of_a_host_atom_angstrom": {"within 5 Å": 0.45, "beyond": 0.06}, "hirshfeld_spins": {"Si51": 0.19, "Si43": 0.19}, "hyperfine_couplings_MHz": [{"atom": "Si51", "isotope": "Si-29", "isotropic": -141.0, "principal_values": [-200.2, -111.5, -111.3]}, {"atom": "Si43", "isotope": "Si-29", "isotropic": -137.8, "principal_values": [-197.1, -108.3, -108.1]}, {"atom": "H238", "isotope": "H-1", "isotropic": -55.0, "principal_values": [-69.3, -69.3, -26.3]}, {"atom": "Si54", "isotope": "Si-29", "isotropic": -21.5, "principal_values": [-23.3, -21.4, -19.8]}], "localised_orbitals": [{"eV": 0.83, "spin": "up", "filling": 1.0, "share_on_the_near_atoms": 0.57, "largest_shares": {"Si51": 0.15, "Si43": 0.15, "H238": 0.09, "Si54": 0.03}}], "included_correction_for_periodic_images_eV": 0.0, "near_atoms_angstrom": {"H238": [0.0, 0.0, 0.0], "Si43": [1.01, -0.9, -0.9], "Si51": [-0.89, 0.97, 0.95], "Si35": [-0.58, -2.09, -2.1], "Si64": [-2.07, -0.66, 2.12], "Si48": [-2.05, 2.16, -0.65], "Si52": [2.16, -2.05, 0.73], "Si36": [2.14, 0.76, -2.1], "Si59": [0.76, 2.16, 2.08], "Si32": [-1.94, -0.61, -3.3], "Si56": [-3.33, -1.98, 0.64], "Si46": [-1.97, -3.36, -0.69], "Si40": [-3.35, 0.74, -2.01], "Si57": [0.71, -3.36, 2.07], "Si67": [-0.63, -1.99, 3.44], "Si33": [-0.63, 3.43, -2.03], "Si68": [2.09, 0.74, 3.4]}}, "change of HSE06's formation energy in a cell of twice the area, eV": 0.09, "higher_forms_without_the_electronic_search": {"HSE06": [{"eV_higher": 0.21, "net_spin_moment_mu_B": 1, "new_bonds_angstrom": {"Si32–H238": 1.63}}], "r²SCAN": [{"eV_higher": 0.06, "net_spin_moment_mu_B": 1, "new_bonds_angstrom": {"Si46–H238": 1.62, "Si56–H238": 1.61}, "broken_bonds_angstrom": {"Si46–Si56": 3.23}}, {"eV_higher": 0.19, "net_spin_moment_mu_B": 1, "new_bonds_angstrom": {"Si56–H238": 1.59, "Si64–H238": 1.67}, "broken_bonds_angstrom": {"Si56–Si64": 3.25}}, {"eV_higher": 0.25, "net_spin_moment_mu_B": 1, "new_bonds_angstrom": {"Si32–H238": 1.62}}, {"eV_higher": 0.29, "net_spin_moment_mu_B": 1, "new_bonds_angstrom": {"Si51–H238": 1.66}}]}}, {"charge": "−1", "formation_energy_eV": {"HSE06": 2.43, "HISS": 2.84, "r²SCAN": 2.18}, "in_HSE06": {"net_spin_moment_mu_B": 0, "atoms": [{"atom": "H238", "bonds_angstrom": {"Si32": 1.689}, "iao_charge": -0.24}], "new_bonds_angstrom": {"Si32–H238": 1.69}, "largest_move_of_a_host_atom_angstrom": {"within 5 Å": 0.32, "beyond": 0.1}, "localised_orbitals": [{"eV": 0.39, "spin": "both", "filling": 1.0, "share_on_the_near_atoms": 0.63, "largest_shares": {"H238": 0.16, "Si24": 0.16, "Si32": 0.07, "Si35": 0.06}}], "included_correction_for_periodic_images_eV": 0.06, "near_atoms_angstrom": {"Si51": [-0.66, 0.69, 0.68], "Si43": [0.71, -0.66, -0.68], "H238": [-0.82, 0.52, -2.08], "Si64": [-2.0, -0.67, 2.05], "Si48": [-2.02, 2.06, -0.67], "Si52": [2.09, -2.0, 0.71], "Si59": [0.73, 2.06, 2.01], "Si35": [-0.57, -2.11, -2.03], "Si36": [2.04, 0.74, -2.06], "Si32": [-1.78, -0.43, -3.11], "Si56": [-3.34, -2.0, 0.63], "Si46": [-1.99, -3.4, -0.7], "Si57": [0.71, -3.38, 2.05], "Si67": [-0.64, -2.02, 3.42], "Si33": [-0.67, 3.41, -2.05], "Si68": [2.09, 0.72, 3.39], "Si40": [-3.44, 0.77, -2.01]}}, "change of HSE06's formation energy in a cell of twice the area, eV": 0.03, "higher_forms_without_the_electronic_search": {"r²SCAN": [{"eV_higher": 0.04, "net_spin_moment_mu_B": 0, "new_bonds_angstrom": {"Si47–H238": 1.69}}]}}], "agreement_of_the_functionals": {"formation_energies_of_one_sign": "3 of 3"}, "run_times": ["r²SCAN relaxation in our DFT code, 31 runs (237 to 238 atoms): 120 to 1,571 s each on 16 vCPUs (AMD EPYC, AMD EPYC 9755, Intel Xeon, Intel Xeon 6975P-C).", "search of the defect's forms with the learned potential PET-MAD, 2 runs (238 atoms): 302 to 487 s each on 16 vCPUs (AMD EPYC).", "r²SCAN single point with a search for lower states in our DFT code, 4 runs (237 to 238 atoms): 243 to 744 s each on 16 vCPUs (AMD EPYC, Intel Xeon, Intel Xeon 6975P-C).", "r²SCAN rough single points on the proposed forms in our DFT code, 5 runs (238 atoms): 102 to 428 s each on 16 vCPUs (AMD EPYC, Intel Xeon, Intel Xeon 6975P-C).", "relaxations with a learned potential, and not DFT, 6 runs (238 atoms): 6 to 8 s each on one shared H100.", "HSE06 relaxation in our DFT code, 3 runs (237 to 238 atoms): 712 to 1,527 s each on 16 vCPUs (AMD EPYC, AMD EPYC 9755).", "HSE06 single point with a search for lower states in our DFT code, 7 runs (237 to 238 atoms): 1,194 to 7,058 s each on 32 vCPUs (AMD EPYC, Intel Xeon).", "HSE06 relaxation in our DFT code, 2 runs (238 atoms): 920 to 1,522 s each on 32 vCPUs (AMD EPYC, Intel Xeon).", "HISS single point with a search for lower states in our DFT code, 4 runs (237 to 238 atoms): 1,365 to 2,348 s each on 32 vCPUs (AMD EPYC, Intel Xeon).", "TASK single point with a search for lower states in our DFT code, 4 runs (237 to 238 atoms): 240 to 579 s each on 16 vCPUs (AMD EPYC, Intel Xeon, Intel Xeon 6975P-C).", "HSE06 relaxation in our DFT code (474 atoms): 61 s on one H200.", "HSE06 relaxation in our DFT code, 3 runs (475 atoms): 57 to 103 s each on one H100."]}